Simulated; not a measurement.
{"formula": "NiPd2Cu6", "space_group": "C2/m", "property": "plasma frequency and Fermi velocity", "method": {"name": "r²SCAN", "program": "The DFT code and BoltzTraP2 26.3.1", "known_error": "In our tests on 28 metals, its plasma frequencies missed the measured ones by 13% in the median and were mostly too high, most of all in the magnets Fe and FeSn, at 1.7 and 2.6 times the measured."}, "notes": ["BoltzTraP2 interpolated the bands from 15133 irreducible k-points. The sums over the Fermi surface are at 300 K, without spin–orbit coupling. The plasma frequency is Drude's, unscreened. All electrons are taken to have one mean free path λ, which isn't calculated. Correlations that make electrons heavier are left out.", "These are the figures of the magnetic order that is given, and can change much with that order.", "The remaining notes are on the crystal's structure and ground state.", "r²SCAN can give a metal moments that are too large, or that the real one lacks, and can choose the wrong order."], "structure": {"cell": {"a": 10.94, "b": 3.628, "c": 5.817, "beta": 108.38}, "sites": [["Ni", "2a", 0, 0, 0], ["Pd", "4i", 0.4429, 0, 0.6726], ["Cu", "4i", 0.1159, 0, 0.6763], ["Cu", "4i", 0.2236, 0, 0.3271], ["Cu", "4i", 0.3309, 0, 0.0014]], "relaxed_in": "r²SCAN", "starting_structure": "a calculated one from the Alexandria database"}, "values": {"plasma_frequency_eV": 5.23, "rms_fermi_velocity_1e5_m_per_s": 6.02, "resistivity_times_mean_free_path_1e-16_ohm_m2": 11.9, "lowest_plasma_frequency_eV": 4.31, "highest_plasma_frequency_eV": 6.03, "resistivity_times_mean_free_path_along_best_axis_1e-16_ohm_m2": 9.69, "resistivity_times_mean_free_path_along_worst_axis_1e-16_ohm_m2": 15.8}, "ground_state": {"method": "r²SCAN", "program": "dft", "energy_above_hull_meV_per_atom": 45, "magnetic_order": "antiferromagnetic"}, "notes_on_the_results": {"notes": ["The plasma frequency is 6.03 eV at 4° from the normal to the bc plane, 5.21 along b and 4.31 at 4° from c, with a root mean square of 5.23. On their own k-mesh, these sums have 0.35 states per eV and atom at the Fermi level.", "The resistivity times λ is 9.69 × 10⁻¹⁶ Ω m² normal to the bc plane, 11.6 along b and 15.8 along c, with a harmonic mean of 11.9."]}, "run_times": {"this_property": ["r²SCAN single point with band energies, 112 runs (18 atoms, 486 k-points, spin-polarised): from 65 s (bands at 135 k-points) to 2.6 min (bands at 233 k-points) on 16 vCPUs, summing to 3.3 h.", "BoltzTraP2, band interpolation and Boltzmann transport, 4 runs (18 atoms, 18 bands): from 8 s (104 irreducible k-points) to 30 s (1,910 irreducible k-points) on 4 vCPUs (AMD EPYC), summing to 60 s.", "BoltzTraP2, band interpolation and Boltzmann transport, 2 runs (18 atoms, 18 bands): 1.7 min (5,360 irreducible k-points) and 13 min (15,133 irreducible k-points) on 32 vCPUs.", "Together these used 61 vCPU-hours."]}}